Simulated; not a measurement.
{"formula": "PSF3", "space_group": "P2_1/c", "property": "Bader charges", "method": {"name": "r²SCAN+rVV10, with Bader's analysis of the density", "program": "our DFT code", "known_error": "In our tests on over 100 crystals, our DFT code's and VASP's mean charges of an element differed by 0.01 e in the median, and by about 0.3 e at most, in perchlorates, where our DFT code's match a calculation with all the electrons."}, "notes": ["A Bader charge is not an oxidation state: in a salt it's usually smaller, and in an alloy it also counts how the atoms share the space.", "Our own script averages the atoms' charges, and gives any maximum of the density on a bond between two like atoms of a non-metal or metalloid to those atoms.", "The remaining notes are on the crystal's structure and ground state.", "In a crystal of molecules, the gap in r²SCAN+rVV10 was typically 35 to 45% narrower than by G₀W₀ in our tests."], "caution": "The crystal's structure or ground state is in some doubt; see the notes after the results.", "values": {"mean_charges_e": {"P": 3.42, "S": -0.96, "F": -0.82}, "mean_basin_volumes_Å3": {"P": 4.8, "S": 36.8, "F": 16.0}}, "structure": {"cell": {"a": 8.243, "b": 5.771, "c": 9.129, "beta": 123.51}, "sites": [["P", "4e", 0.2167, 0.2111, -0.0041], ["S", "4e", 0.32, 0.5825, 0.5864], ["F", "4e", 0.0182, 0.2235, 0.8191], ["F", "4e", 0.1759, 0.1279, 0.607], ["F", "4e", 0.3338, 0.1227, 0.4566]], "relaxed_in": "r²SCAN+rVV10", "starting_structure": "a calculated one from the Alexandria database"}, "ground_state": {"method": "r²SCAN+rVV10", "program": "our DFT code", "energy_above_hull_meV_per_atom": 6, "magnetic_order": "none"}, "notes_on_the_results": {"notes": ["The remaining notes are on the crystal's structure and ground state.", "The crystal's relaxation moved far from the starting structure.", "The crystal lies 6 meV per atom above another structure of this formula, one built by analogy with a form of PHSF₂, in space group P2_1/c too but with its atoms arranged differently."]}, "run_times": {"this_property": ["Our DFT code, r²SCAN+rVV10 single point with Bader charges (20 atoms, 120 k-points): 23 s on 16 vCPUs (Intel Xeon)."]}}